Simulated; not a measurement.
{"material": "amorphous SiO₂/largely crystalline HfO₂ with an oxide layer of 50% Al and 50% Sc", "family": "dipole layers between amorphous silica and largely crystalline hafnia", "design": {"dopant": "Sc", "codopant": "Al", "share": 50}, "added_cations_1e14_per_cm2": {"Al": 3.63, "Sc": 3.63}, "method": "Learned potentials made this structure. NEP89 quenched the two films, and PET-MAD relaxed them, and then, with every mass set to 25 u, melted the middle of the stack at 5000 K, held it at 3200 K for 4.5 ps, cooled it to 1400 K in 9 ps and then to 100 K, and relaxed it. r²SCAN at 500 eV (PAW, Γ point, dipole correction) then relaxed it for up to 12 steps, towards 0.12 eV/Å. Atoms tagged 0 stayed where the potentials put them, and those tagged 2 moved as one body. The undoped stacks' and crystalline oxides' values were calculated beforehand in the DFT code, with the same PAW files. A threshold shift is the vacuum step of a blank, which is the same stack with a layer of HfO₂, less this stack's.", "check_against_measurements": "This method missed its check: for six elements, differences between mean shifts were 0.32 V off, where 0.25 was allowed and predicting no change gives 0.44. That supports a large change's direction, and not its size. The other quantities are unchecked. Measured with Al alone, in other stacks: +40 mV for each 10¹⁴/cm² (Suarez-Segovia et al., IEEE Electron Device Letters), and +0.12 V for 0.56 nm of its oxide (Zheng et al., IEEE Transactions on Electron Devices, 2022). Measured with Sc alone, in other stacks: −0.05 V for a whole film of its oxide, with fixed charge taken out (Adachi et al., ECS Transactions 11(4), 157, 2007).", "limits": "There is no silicon channel, gate metal or fixed charge, and the layer was put at the interface by hand. The potentials have no explicit long-range electrostatics. PET-MAD's energies favour large dipoles more than r²SCAN's do, so it probably exaggerates differences between layers. The slab's free faces can set its gap. The melt's height is fixed by an assumed volume for each oxide, which the added thickness mostly repeats.", "note": "This is one small glass. Its step scatters from glass to glass by 0.6 to 1.2 V, depending on the layer, so only the mean of many is a prediction. A state's shares are as the DFT code divides it among the atoms, and another division would give other shares.", "zero_of_the_shifts": "The blank only adds HfO₂ to HfO₂, which should shift nothing, yet its vacuum step lies 0.26 ± 0.05 V from that of the stack with no layer, for an unknown cause. So the zero of these shifts is unsure by about that much, and those from the blank were mostly more negative than the measured ones. This layer's mean shift is negative from the blank and positive from the stack with no layer, so the calculation doesn't show which way it moves a threshold.", "threshold_shift_of_all_cells_V": {"mean": -0.108, "standard_error": 0.071, "cells": 127, "mean_from_the_stack_with_no_layer": 0.156}, "r2SCAN": {"vacuum_step_hafnia_less_silica_eV": -1.729, "slab_gap_eV": 4.048, "highest_filled_state_shares": {"O": 0.95, "Si": 0.02, "Hf": 0.02, "Al": 0.0, "Sc": 0.01}, "lowest_empty_state_shares": {"O": 0.37, "Si": 0.0, "Hf": 0.55, "Al": 0.0, "Sc": 0.08}, "threshold_shift_V": -0.048, "largest_force_left_eV_per_angstrom": 0.076, "dopants": {"Al": {"effective_coordination_number": 4.32, "oxygen_bond_angstrom": 1.792, "share_of_its_oxygens_on_Si": 0.53, "share_of_its_oxygens_on_Hf": 0.47}, "Sc": {"effective_coordination_number": 4.86, "oxygen_bond_angstrom": 2.048, "share_of_its_oxygens_on_Si": 0.29, "share_of_its_oxygens_on_Hf": 0.76}}, "Si_O_Si_bridges": 41, "oxygens_on_one_Si": 14, "O_O_bonds": 0}, "structure_from_the_learned_potentials": {"cell_angstrom": [10.5, 10.5, 29.0], "elements": "O O Si O Si Si Si O O O O Si O O O O O O O Si O Si O Si O Si Si O O Si O Si O O O O O Si O O Si O Si Si O O Si O O O O Si Si O O O Si O Si O O O O O O O O Si O Si Si O O O O O Hf O O Hf Hf Hf O O Hf O O O O O Hf O O Hf Hf Hf Hf O O O O O Hf O Hf O O O Hf O O O O O O O Hf Hf Hf Hf Hf O Hf Hf O O O O O O Hf O O Hf O O O Hf O O Hf O O O Al O O O Sc Al O O Sc O Sc O O O O O Al Al Sc O", "tags": "10101110010010010110101010010010010000111011101000000100111001110110001011212111111121122221121212111121122121122222111111212111111121111221111111111111111111111111", "positions_angstrom": [[3.438, 1.352, 10.105], [4.858, 1.587, 7.722], [5.078, 6.924, 9.621], [4.294, 5.002, 6.8], [9.874, 1.474, 10.912], [2.29, 1.388, 11.279], [3.274, 7.21, 13.956], [9.667, 4.363, 6.204], [8.791, 8.791, 8.348], [0.889, 1.914, 10.588], [9.619, 6.216, 7.868], [8.195, 3.984, 6.825], [4.832, 5.967, 10.963], [8.882, 0.385, 5.253], [7.023, 5.058, 6.469], [10.382, 4.662, 10.039], [2.601, 3.229, 5.988], [1.998, 10.328, 11.677], [8.781, 2.737, 10.887], [2.325, 1.642, 6.089], [2.948, 8.134, 12.686], [7.65, 1.052, 6.099], [5.222, 8.33, 17.7], [9.894, 7.629, 8.604], [8.776, 9.464, 14.43], [5.708, 5.776, 7.057], [1.197, 8.036, 6.328], [8.233, 0.816, 17.055], [0.794, 8.129, 7.926], [0.125, 5.529, 6.774], [5.839, 8.203, 10.286], [8.999, 10.402, 8.354], [2.305, 1.253, 7.692], [2.734, 2.254, 12.524], [0.942, 1.291, 5.347], [7.701, 0.554, 7.651], [5.988, 5.991, 8.644], [3.509, 1.893, 8.599], [6.208, 9.685, 15.203], [7.939, 9.11, 11.729], [5.562, 5.82, 12.421], [0.524, 9.231, 5.476], [6.469, 8.524, 11.748], [1.963, 0.011, 15.865], [6.57, 2.969, 15.161], [8.339, 3.732, 8.422], [1.8, 9.302, 12.878], [3.242, 3.494, 8.609], [4.696, 9.592, 7.165], [5.389, 7.23, 6.395], [7.774, 2.646, 6.046], [4.857, 0.524, 6.464], [4.173, 8.086, 7.073], [8.206, 5.34, 10.697], [3.883, 7.493, 8.567], [3.593, 0.827, 5.48], [8.863, 4.046, 9.906], [3.106, 1.135, 15.953], [9.781, 5.921, 10.942], [1.544, 5.079, 7.434], [6.196, 0.616, 5.566], [7.145, 0.809, 13.259], [6.209, 4.482, 13.039], [10.035, 7.334, 10.188], [0.556, 6.672, 5.708], [9.275, 0.451, 9.817], [4.427, 6.08, 13.62], [10.387, 0.167, 5.833], [2.803, 8.039, 6.212], [2.924, 4.26, 7.204], [5.767, 0.051, 13.839], [10.269, 0.291, 7.444], [5.004, 2.778, 20.461], [0.121, 4.782, 15.82], [6.033, 4.515, 21.923], [5.55, 1.102, 17.461], [1.758, 6.261, 22.9], [4.972, 6.281, 20.477], [9.459, 6.962, 14.966], [1.556, 6.131, 19.246], [5.557, 4.708, 15.373], [10.382, 2.77, 15.894], [1.86, 6.303, 17.305], [8.425, 8.083, 20.917], [9.443, 1.012, 22.678], [2.108, 9.405, 17.089], [0.618, 0.877, 19.647], [6.031, 1.014, 21.93], [8.229, 2.762, 23.024], [3.088, 8.013, 22.861], [6.921, 6.267, 21.305], [2.0, 10.082, 14.314], [9.465, 6.272, 17.779], [1.758, 9.758, 22.903], [4.027, 8.023, 21.013], [6.922, 2.764, 21.305], [1.466, 2.803, 19.218], [8.227, 6.257, 23.02], [7.618, 6.208, 19.386], [0.326, 7.806, 19.565], [7.46, 9.744, 19.197], [9.956, 9.655, 18.236], [9.445, 4.513, 22.665], [0.493, 0.695, 16.101], [3.972, 2.375, 17.332], [3.084, 1.011, 22.851], [0.006, 2.755, 21.962], [1.888, 6.352, 14.324], [6.921, 9.765, 21.308], [8.403, 4.412, 20.954], [2.524, 6.331, 21.078], [8.227, 9.759, 23.031], [0.006, 6.26, 21.964], [0.005, 9.758, 21.973], [6.031, 8.014, 21.932], [0.718, 4.508, 23.738], [4.034, 4.529, 21.026], [4.009, 1.05, 20.978], [6.4, 9.797, 17.324], [8.865, 4.526, 18.902], [2.182, 4.758, 15.795], [0.426, 8.503, 13.029], [9.443, 8.013, 22.674], [8.807, 7.891, 18.847], [3.086, 4.514, 22.85], [2.916, 7.958, 19.13], [7.668, 2.696, 19.195], [2.46, 9.772, 20.959], [5.49, 9.427, 12.674], [3.679, 8.167, 15.171], [3.518, 7.601, 17.072], [4.952, 9.79, 20.46], [0.718, 1.013, 23.747], [9.13, 0.972, 18.993], [8.441, 4.07, 16.926], [6.593, 7.1, 12.636], [10.107, 2.591, 18.153], [1.757, 2.76, 22.898], [0.717, 8.007, 23.745], [8.446, 0.957, 20.925], [1.385, 9.498, 19.149], [2.046, 3.292, 17.312], [8.008, 8.481, 16.88], [2.487, 2.711, 21.069], [9.036, 5.639, 16.132], [4.031, 5.801, 16.262], [10.194, 5.884, 12.459], [2.908, 4.514, 19.332], [7.045, 2.577, 17.087], [3.159, 2.131, 14.219], [5.434, 3.787, 17.298], [7.18, 5.971, 15.554], [7.582, 7.842, 14.881], [9.778, 0.82, 12.356], [7.517, 2.807, 13.452], [3.839, 3.52, 15.184], [0.294, 4.582, 19.567], [9.1, 2.615, 14.496], [1.522, 2.972, 14.772], [3.155, 1.447, 18.96], [8.586, 10.23, 12.886], [0.208, 6.917, 13.727], [9.396, 9.925, 16.205], [4.632, 1.122, 13.953]]}, "structure_after_r2SCAN": {"cell_angstrom": [10.5, 10.5, 29.0], "elements": "O O Si O Si Si Si O O O O Si O O O O O O O Si O Si O Si O Si Si O O Si O Si O O O O O Si O O Si O Si Si O O Si O O O O Si Si O O O Si O Si O O O O O O O O Si O Si Si O O O O O Hf O O Hf Hf Hf O O Hf O O O O O Hf O O Hf Hf Hf Hf O O O O O Hf O Hf O O O Hf O O O O O O O Hf Hf Hf Hf Hf O Hf Hf O O O O O O Hf O O Hf O O O Hf O O Hf O O O Al O O O Sc Al O O Sc O Sc O O O O O Al Al Sc O", "tags": "10101110010010010110101010010010010000111011101000000100111001110110001011212111111121122221121212111121122121122222111111212111111121111221111111111111111111111111", "positions_angstrom": [[3.409, 1.36, 10.102], [4.858, 1.587, 7.722], [5.069, 6.943, 9.591], [4.294, 5.002, 6.8], [9.815, 1.509, 10.89], [2.193, 1.428, 11.203], [3.109, 7.315, 13.886], [9.667, 4.363, 6.204], [8.791, 8.791, 8.348], [0.809, 1.969, 10.5], [9.619, 6.216, 7.868], [8.195, 3.984, 6.825], [4.747, 6.038, 10.934], [8.882, 0.385, 5.253], [7.023, 5.058, 6.469], [10.346, 4.671, 10.059], [2.601, 3.229, 5.988], [1.851, 10.374, 11.571], [8.708, 2.757, 10.876], [2.325, 1.642, 6.089], [2.796, 8.215, 12.6], [7.65, 1.052, 6.099], [5.013, 8.466, 17.605], [9.894, 7.629, 8.604], [8.626, 9.534, 14.358], [5.708, 5.776, 7.057], [1.197, 8.036, 6.328], [8.044, 0.909, 16.936], [0.794, 8.129, 7.926], [0.125, 5.529, 6.774], [5.828, 8.235, 10.217], [8.999, 10.402, 8.354], [2.305, 1.253, 7.692], [2.588, 2.302, 12.452], [0.942, 1.291, 5.347], [7.701, 0.554, 7.651], [5.988, 5.991, 8.644], [3.509, 1.893, 8.599], [6.038, 9.757, 15.087], [7.84, 9.207, 11.684], [5.434, 5.944, 12.401], [0.524, 9.231, 5.476], [6.372, 8.631, 11.683], [1.774, 0.101, 15.752], [6.41, 3.075, 15.072], [8.339, 3.732, 8.422], [1.629, 9.366, 12.778], [3.242, 3.494, 8.609], [4.696, 9.592, 7.165], [5.389, 7.23, 6.395], [7.774, 2.646, 6.046], [4.857, 0.524, 6.464], [4.173, 8.086, 7.073], [8.158, 5.369, 10.666], [3.883, 7.493, 8.567], [3.593, 0.827, 5.48], [8.829, 4.067, 9.906], [2.92, 1.221, 15.842], [9.731, 5.937, 10.934], [1.544, 5.079, 7.434], [6.196, 0.616, 5.566], [7.027, 0.898, 13.194], [6.074, 4.607, 13.006], [10.028, 7.342, 10.189], [0.556, 6.672, 5.708], [9.234, 0.457, 9.819], [4.272, 6.193, 13.564], [10.387, 0.167, 5.833], [2.803, 8.039, 6.212], [2.924, 4.26, 7.204], [5.627, 0.151, 13.736], [10.269, 0.291, 7.444], [4.796, 2.875, 20.337], [-0.056, 4.876, 15.742], [5.82, 4.613, 21.803], [5.361, 1.194, 17.346], [1.546, 6.359, 22.78], [4.765, 6.38, 20.354], [9.288, 7.056, 14.894], [1.346, 6.226, 19.138], [5.386, 4.809, 15.294], [10.217, 2.865, 15.769], [1.668, 6.401, 17.204], [8.211, 8.185, 20.802], [9.231, 1.111, 22.558], [1.897, 9.496, 16.976], [0.41, 0.975, 19.543], [5.819, 1.112, 21.81], [8.017, 2.86, 22.905], [2.875, 8.111, 22.742], [6.708, 6.365, 21.185], [1.807, 10.16, 14.209], [9.297, 6.367, 17.696], [1.546, 9.856, 22.784], [3.819, 8.121, 20.902], [6.709, 2.862, 21.186], [1.266, 2.903, 19.103], [8.015, 6.355, 22.9], [7.42, 6.309, 19.276], [0.126, 7.909, 19.479], [7.259, 9.855, 19.084], [9.764, 9.752, 18.139], [9.232, 4.611, 22.545], [0.31, 0.795, 15.997], [3.789, 2.457, 17.233], [2.871, 1.109, 22.731], [-0.206, 2.853, 21.842], [1.731, 6.46, 14.264], [6.709, 9.863, 21.188], [8.188, 4.513, 20.839], [2.323, 6.425, 20.966], [8.014, 9.857, 22.911], [-0.207, 6.358, 21.844], [-0.207, 9.857, 21.853], [5.818, 8.113, 21.812], [0.506, 4.606, 23.618], [3.821, 4.628, 20.909], [3.8, 1.146, 20.866], [6.219, 9.897, 17.212], [8.674, 4.622, 18.798], [2.007, 4.854, 15.705], [0.263, 8.557, 12.93], [9.231, 8.111, 22.554], [8.618, 7.986, 18.742], [2.873, 4.613, 22.73], [2.708, 8.052, 19.024], [7.471, 2.786, 19.092], [2.254, 9.87, 20.847], [5.351, 9.565, 12.531], [3.514, 8.28, 15.091], [3.329, 7.694, 16.978], [4.744, 9.888, 20.346], [0.505, 1.111, 23.627], [8.931, 1.074, 18.885], [8.232, 4.182, 16.834], [6.448, 7.235, 12.633], [9.906, 2.699, 18.043], [1.544, 2.858, 22.778], [0.504, 8.105, 23.625], [8.239, 1.053, 20.811], [1.184, 9.597, 19.04], [1.86, 3.368, 17.207], [7.821, 8.573, 16.787], [2.283, 2.812, 20.954], [8.853, 5.733, 16.045], [3.857, 5.902, 16.185], [10.092, 5.892, 12.461], [2.704, 4.613, 19.212], [6.858, 2.668, 16.986], [3.004, 2.219, 14.137], [5.241, 3.873, 17.201], [7.008, 6.081, 15.494], [7.406, 7.93, 14.784], [9.731, 0.867, 12.34], [7.34, 2.911, 13.362], [3.676, 3.624, 15.081], [0.097, 4.67, 19.481], [8.948, 2.749, 14.36], [1.362, 3.074, 14.67], [2.957, 1.53, 18.854], [8.476, 10.33, 12.834], [0.051, 6.999, 13.678], [9.224, 10.008, 16.126], [4.503, 1.229, 13.88]]}, "run_times": ["melt and quench of 2 cells with the learned potential PET-MAD, 64 runs (164 atoms): 2,060 to 5,225 s each on 4 vCPUs (AMD EPYC, Intel Xeon).", "r²SCAN relaxation, 128 runs (164 atoms): 98 to 963 s each on 16 vCPUs (AMD EPYC, Intel Xeon).", "HSE06 single point, 4 runs (164 atoms): 377 to 1,376 s each on 16 vCPUs (AMD EPYC, Intel Xeon)."]}